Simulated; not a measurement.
{"formula": "CsYI4", "space_group": "C2/c", "property": "electric field gradients and quadrupole couplings", "method": {"name": "r²SCAN+rVV10", "program": "dft", "known_error": "In our tests on 74 crystals, 83 quadrupole couplings of various elements lay typically 10% from the measured ones, and within 25% four times in five, though small ones can be far off."}, "notes": ["The gradients are for atoms at rest. Vzz is the tensor's principal value of largest size. A coupling is the size of eQVzz/h, for the isotope's tabulated quadrupole moment Q (Stone, IAEA, INDC(NDS)-0833, 2021). A site's number counts its element's sites in the structure's order.", "Spin–orbit coupling is left out, which can move the gradients at and beside I. In our tests it moved some heavy elements' by next to nothing, and Bi's in Bi₂Se₃ by over half.", "The remaining notes are on the crystal's structure and ground state.", "The gap of a halide in r²SCAN+rVV10 is typically 25 to 35% too narrow, by our tests.", "With spin–orbit coupling a gap in r²SCAN+rVV10 is usually too narrow, so it needn't be nearer the real one than the gap without."], "caution": "Some of these results are doubtful; see the notes after them.", "values": {"sites": {"Cs": {"Vzz_1e21_V_per_m2": 5.29, "asymmetry": 0.9, "isotope": "133Cs", "quadrupole_coupling_size_MHz": 0.439, "highest_NQR_line_MHz": 0.086}, "Y": {"Vzz_1e21_V_per_m2": 2.51, "asymmetry": 0.32}, "I1": {"Vzz_1e21_V_per_m2": -14.2, "asymmetry": 0.3, "Vzz_axis": "at 89° to its shortest bond (to Y)", "isotope": "127I", "quadrupole_coupling_size_MHz": 236, "highest_NQR_line_MHz": 69.7}, "I2": {"Vzz_1e21_V_per_m2": 14.2, "asymmetry": 0.28, "Vzz_axis": "towards a neighbouring Y", "isotope": "127I", "quadrupole_coupling_size_MHz": 236, "highest_NQR_line_MHz": 69.6}}}, "structure": {"cell": {"a": 11.847, "b": 16.198, "c": 7.7, "beta": 112.11}, "sites": [["Cs", "4e", 0, 0.2154, 0.25], ["Y", "4e", 0, 0.5724, 0.25], ["I", "8f", 0.1524, 0.4333, 0.1719], ["I", "8f", 0.1745, 0.3037, 0.7221]], "relaxed_in": "r²SCAN+rVV10", "starting_structure": "a calculated one from the Alexandria database"}, "ground_state": {"method": "r²SCAN+rVV10", "program": "dft", "energy_above_hull_meV_per_atom": 70, "magnetic_order": "none"}, "notes_on_the_results": {"notes": ["By Löwdin's projections, I1's p orbital along the axis of Vzz holds 1.85 electrons, and the two across it 1.75 each on average; I2's p orbital along the axis of Vzz holds 1.71 electrons, and the two across it 1.84 each on average. These counts move charge from anions to cations, so they compare only between sites with like neighbours, and to about 0.03 electron. In our tests an imbalance of under 0.2 electron followed the gradient poorly.", "Where the asymmetry is near 1, Vzz's sign and axis say little.", "The remaining notes are on the crystal's structure and ground state.", "The crystal's relaxation moved far from the starting structure."]}, "run_times": {"this_property": ["r²SCAN+rVV10 single point with electric field gradients (12 atoms, 60 k-points): 22 s on 16 vCPUs (Intel Xeon).", "r²SCAN+rVV10 single point (12 atoms, 60 k-points): 33 s on 16 vCPUs (Intel Xeon).", "Together these used 15 vCPU-minutes."]}}